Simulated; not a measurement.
{"series": "A molecule breaks one of a surface atom's bonds (the proton's relay: none; the surface: amorphous SiO₂ with 4.1 Si–CH₃ per nm²; the site: 3; the bond: to *O (a back bond); the atom's end groups: (CH₃); the atom's bonds to the solid: 3)", "what_changes": "the etchant", "about": "These values are gathered from the members' own records, and the series may have further members that aren't given here. A pair of members is compared in the methods that have both. The methods disagree on it if two put it in opposite orders, each by more than any stated margin, and it's otherwise too close to tell if one is within that margin. Signs are counted likewise. A percentage is null where the mean size is within the margin. Agreement between methods doesn't show that they're right.", "quantities": [{"quantity": "the barrier from the lowest earlier minimum on the surface to the saddle, in eV", "methods_and_checks": ["Plane-wave PAW DFT on slabs in VASP 6.6.1, with no zero-point terms. A learned potential proposed the structures, r²SCAN+rVV10 converged them, and any other method is a single point on those. Where 17 saddles from the same search were set against experiments, mostly for small molecules on silicon and metals, r²SCAN+rVV10's energy from the gas was off by 0.38 eV on average (70% of their mean size), and too low in 16. Against seven measured activation energies of eliminations from silanes, halodisilanes and germanes in the gas, r²SCAN+rVV10 with zero-point terms was off by 0.18 eV on average (8%), and missed our mark on the changes between like reactions (0.28 eV off, or about 100% of their mean size). On those molecules ωB97M-V (7%) and CCSD(T) (5%) met our marks. The highest step of one atom's removal didn't predict the measured activation energies of eight whole etches of Si and SiO₂, and missed our mark. Three of those, all by halogens or their atoms, had a stage for which no path to a stable product was found, and the other five were off by 0.8 eV on average (about 80%). These checks, and any counts of repeated searches, are from calculations in our DFT code, another code. The quickest 26 of 28 steps that were searched afresh in both codes had the same sort of outcome, though in one a search found only a part of the path. Their r²SCAN+rVV10 barriers and other energies differed by a mean 0.018 eV (under 2%), and by at most 0.05 eV but for two reaction energies (0.13 and 0.28 eV), whose searches probably found different products. The other 2 weren't compared. RPBE has no dispersion term, so can put a state that dispersion binds, as it does a large adsorbed molecule, far too high. The methods' agreement is therefore also counted without it. A value “on a cluster” is a hybrid's on the slab, corrected to the named method on a cluster that is cut from it, and so isn't independent of that hybrid's."], "members": [{"member": "HCl", "note": "Its own record lists a doubt. Its layer is crowded, and the value includes that strain or its relief.", "r²SCAN+rVV10": 1.4, "CCSD(T) on a cluster": 1.59, "HSE06-D3(BJ)": 1.44, "rev-vdW-DF2": 1.33, "RPBE": 1.44, "ωB97M-V on a cluster": 1.47}, {"member": "HF", "note": "Its own record lists a doubt. Its layer is crowded, and the value includes that strain or its relief.", "r²SCAN+rVV10": 1.21, "CCSD(T) on a cluster": 1.41, "HSE06-D3(BJ)": 1.31, "rev-vdW-DF2": 1.16, "RPBE": 1.36, "ωB97M-V on a cluster": 1.29}, {"member": "H₂O", "note": "Its own record lists a doubt. Its layer is crowded, and the value includes that strain or its relief.", "r²SCAN+rVV10": 1.55, "CCSD(T) on a cluster": 1.8, "HSE06-D3(BJ)": 1.65, "rev-vdW-DF2": 1.49, "RPBE": 1.6, "ωB97M-V on a cluster": 1.69}], "agreement": {"margin": 0.03, "all methods but CCSD(T) on a cluster and RPBE and ωB97M-V on a cluster": {"on_each_member's_sign": {"agree": 3, "disagree": 0}, "on_each_pair's_order": {"agree": 3, "disagree": 0}}, "all methods": {"on_each_member's_sign": {"agree": 3, "disagree": 0}, "on_each_pair's_order": {"agree": 3, "disagree": 0}}, "HSE06-D3(BJ) against r²SCAN+rVV10": {"on_each_member's_sign": {"agree": 3, "disagree": 0}, "on_each_pair's_order": {"agree": 3, "disagree": 0}, "mean_difference": 0.08, "mean_absolute_difference_as_percent_of_the_mean_size": 5.8, "mean_absolute_difference_in_changes_between_members_as_percent_of_their_mean_size": 17.6}, "rev-vdW-DF2 against r²SCAN+rVV10": {"on_each_member's_sign": {"agree": 3, "disagree": 0}, "on_each_pair's_order": {"agree": 3, "disagree": 0}, "mean_difference": -0.06, "mean_absolute_difference_as_percent_of_the_mean_size": 4.3, "mean_absolute_difference_in_changes_between_members_as_percent_of_their_mean_size": 5.9}, "CCSD(T) on a cluster against r²SCAN+rVV10": {"on_each_member's_sign": {"agree": 3, "disagree": 0}, "on_each_pair's_order": {"agree": 3, "disagree": 0}, "mean_difference": 0.213, "mean_absolute_difference_as_percent_of_the_mean_size": 15.4, "mean_absolute_difference_in_changes_between_members_as_percent_of_their_mean_size": 17.6}, "RPBE against r²SCAN+rVV10": {"on_each_member's_sign": {"agree": 3, "disagree": 0}, "on_each_pair's_order": {"agree": 3, "disagree": 0}, "mean_difference": 0.08, "mean_absolute_difference_as_percent_of_the_mean_size": 5.8, "mean_absolute_difference_in_changes_between_members_as_percent_of_their_mean_size": 32.4}, "ωB97M-V on a cluster against r²SCAN+rVV10": {"on_each_member's_sign": {"agree": 3, "disagree": 0}, "on_each_pair's_order": {"agree": 3, "disagree": 0}, "mean_difference": 0.0967, "mean_absolute_difference_as_percent_of_the_mean_size": 7.0, "mean_absolute_difference_in_changes_between_members_as_percent_of_their_mean_size": 20.6}}}, {"quantity": "the largest rise on the whole way from the reactants to the products, any desorption included, in eV", "methods_and_checks": ["Plane-wave PAW DFT on slabs in VASP 6.6.1, with no zero-point terms. A learned potential proposed the structures, r²SCAN+rVV10 converged them, and any other method is a single point on those. Where 17 saddles from the same search were set against experiments, mostly for small molecules on silicon and metals, r²SCAN+rVV10's energy from the gas was off by 0.38 eV on average (70% of their mean size), and too low in 16. Against seven measured activation energies of eliminations from silanes, halodisilanes and germanes in the gas, r²SCAN+rVV10 with zero-point terms was off by 0.18 eV on average (8%), and missed our mark on the changes between like reactions (0.28 eV off, or about 100% of their mean size). On those molecules ωB97M-V (7%) and CCSD(T) (5%) met our marks. The highest step of one atom's removal didn't predict the measured activation energies of eight whole etches of Si and SiO₂, and missed our mark. Three of those, all by halogens or their atoms, had a stage for which no path to a stable product was found, and the other five were off by 0.8 eV on average (about 80%). These checks, and any counts of repeated searches, are from calculations in our DFT code, another code. The quickest 26 of 28 steps that were searched afresh in both codes had the same sort of outcome, though in one a search found only a part of the path. Their r²SCAN+rVV10 barriers and other energies differed by a mean 0.018 eV (under 2%), and by at most 0.05 eV but for two reaction energies (0.13 and 0.28 eV), whose searches probably found different products. The other 2 weren't compared. RPBE has no dispersion term, so can put a state that dispersion binds, as it does a large adsorbed molecule, far too high. The methods' agreement is therefore also counted without it. A value “on a cluster” is a hybrid's on the slab, corrected to the named method on a cluster that is cut from it, and so isn't independent of that hybrid's."], "members": [{"member": "HCl", "note": "Its own record lists a doubt. Its layer is crowded, and the value includes that strain or its relief.", "r²SCAN+rVV10": 1.4, "CCSD(T) on a cluster": 1.59, "HSE06-D3(BJ)": 1.44, "rev-vdW-DF2": 1.33, "RPBE": 1.44, "ωB97M-V on a cluster": 1.47}, {"member": "HF", "note": "Its own record lists a doubt. Its layer is crowded, and the value includes that strain or its relief.", "r²SCAN+rVV10": 1.21, "CCSD(T) on a cluster": 1.41, "HSE06-D3(BJ)": 1.31, "rev-vdW-DF2": 1.16, "RPBE": 1.36, "ωB97M-V on a cluster": 1.29}, {"member": "H₂O", "note": "Its own record lists a doubt. Its layer is crowded, and the value includes that strain or its relief.", "r²SCAN+rVV10": 1.55, "CCSD(T) on a cluster": 1.8, "HSE06-D3(BJ)": 1.65, "rev-vdW-DF2": 1.49, "RPBE": 1.6, "ωB97M-V on a cluster": 1.69}], "agreement": {"margin": 0.03, "all methods but CCSD(T) on a cluster and RPBE and ωB97M-V on a cluster": {"on_each_member's_sign": {"agree": 3, "disagree": 0}, "on_each_pair's_order": {"agree": 3, "disagree": 0}}, "all methods": {"on_each_member's_sign": {"agree": 3, "disagree": 0}, "on_each_pair's_order": {"agree": 3, "disagree": 0}}, "HSE06-D3(BJ) against r²SCAN+rVV10": {"on_each_member's_sign": {"agree": 3, "disagree": 0}, "on_each_pair's_order": {"agree": 3, "disagree": 0}, "mean_difference": 0.08, "mean_absolute_difference_as_percent_of_the_mean_size": 5.8, "mean_absolute_difference_in_changes_between_members_as_percent_of_their_mean_size": 17.6}, "rev-vdW-DF2 against r²SCAN+rVV10": {"on_each_member's_sign": {"agree": 3, "disagree": 0}, "on_each_pair's_order": {"agree": 3, "disagree": 0}, "mean_difference": -0.06, "mean_absolute_difference_as_percent_of_the_mean_size": 4.3, "mean_absolute_difference_in_changes_between_members_as_percent_of_their_mean_size": 5.9}, "CCSD(T) on a cluster against r²SCAN+rVV10": {"on_each_member's_sign": {"agree": 3, "disagree": 0}, "on_each_pair's_order": {"agree": 3, "disagree": 0}, "mean_difference": 0.213, "mean_absolute_difference_as_percent_of_the_mean_size": 15.4, "mean_absolute_difference_in_changes_between_members_as_percent_of_their_mean_size": 17.6}, "RPBE against r²SCAN+rVV10": {"on_each_member's_sign": {"agree": 3, "disagree": 0}, "on_each_pair's_order": {"agree": 3, "disagree": 0}, "mean_difference": 0.08, "mean_absolute_difference_as_percent_of_the_mean_size": 5.8, "mean_absolute_difference_in_changes_between_members_as_percent_of_their_mean_size": 32.4}, "ωB97M-V on a cluster against r²SCAN+rVV10": {"on_each_member's_sign": {"agree": 3, "disagree": 0}, "on_each_pair's_order": {"agree": 3, "disagree": 0}, "mean_difference": 0.0967, "mean_absolute_difference_as_percent_of_the_mean_size": 7.0, "mean_absolute_difference_in_changes_between_members_as_percent_of_their_mean_size": 20.6}}}, {"quantity": "the saddle's energy from the gas, in eV", "methods_and_checks": ["Plane-wave PAW DFT on slabs in VASP 6.6.1, with no zero-point terms. A learned potential proposed the structures, r²SCAN+rVV10 converged them, and any other method is a single point on those. Where 17 saddles from the same search were set against experiments, mostly for small molecules on silicon and metals, r²SCAN+rVV10's energy from the gas was off by 0.38 eV on average (70% of their mean size), and too low in 16. Against seven measured activation energies of eliminations from silanes, halodisilanes and germanes in the gas, r²SCAN+rVV10 with zero-point terms was off by 0.18 eV on average (8%), and missed our mark on the changes between like reactions (0.28 eV off, or about 100% of their mean size). On those molecules ωB97M-V (7%) and CCSD(T) (5%) met our marks. The highest step of one atom's removal didn't predict the measured activation energies of eight whole etches of Si and SiO₂, and missed our mark. Three of those, all by halogens or their atoms, had a stage for which no path to a stable product was found, and the other five were off by 0.8 eV on average (about 80%). These checks, and any counts of repeated searches, are from calculations in our DFT code, another code. The quickest 26 of 28 steps that were searched afresh in both codes had the same sort of outcome, though in one a search found only a part of the path. Their r²SCAN+rVV10 barriers and other energies differed by a mean 0.018 eV (under 2%), and by at most 0.05 eV but for two reaction energies (0.13 and 0.28 eV), whose searches probably found different products. The other 2 weren't compared. RPBE has no dispersion term, so can put a state that dispersion binds, as it does a large adsorbed molecule, far too high. The methods' agreement is therefore also counted without it. A value “on a cluster” is a hybrid's on the slab, corrected to the named method on a cluster that is cut from it, and so isn't independent of that hybrid's."], "members": [{"member": "HCl", "note": "Its own record lists a doubt. Its layer is crowded, and the value includes that strain or its relief.", "r²SCAN+rVV10": 1.03, "CCSD(T) on a cluster": 1.23, "HSE06-D3(BJ)": 1.04, "rev-vdW-DF2": 0.96, "RPBE": 1.4, "ωB97M-V on a cluster": 1.1}, {"member": "HF", "note": "Its own record lists a doubt. Its layer is crowded, and the value includes that strain or its relief.", "r²SCAN+rVV10": 0.77, "CCSD(T) on a cluster": 1.04, "HSE06-D3(BJ)": 0.91, "rev-vdW-DF2": 0.75, "RPBE": 1.14, "ωB97M-V on a cluster": 0.91}, {"member": "H₂O", "note": "Its own record lists a doubt. Its layer is crowded, and the value includes that strain or its relief.", "r²SCAN+rVV10": 1.14, "CCSD(T) on a cluster": 1.41, "HSE06-D3(BJ)": 1.25, "rev-vdW-DF2": 1.09, "RPBE": 1.5, "ωB97M-V on a cluster": 1.3}], "agreement": {"margin": 0.03, "all methods but CCSD(T) on a cluster and RPBE and ωB97M-V on a cluster": {"on_each_member's_sign": {"agree": 3, "disagree": 0}, "on_each_pair's_order": {"agree": 3, "disagree": 0}}, "all methods": {"on_each_member's_sign": {"agree": 3, "disagree": 0}, "on_each_pair's_order": {"agree": 3, "disagree": 0}}, "HSE06-D3(BJ) against r²SCAN+rVV10": {"on_each_member's_sign": {"agree": 3, "disagree": 0}, "on_each_pair's_order": {"agree": 3, "disagree": 0}, "mean_difference": 0.0867, "mean_absolute_difference_as_percent_of_the_mean_size": 8.8, "mean_absolute_difference_in_changes_between_members_as_percent_of_their_mean_size": 35.1}, "rev-vdW-DF2 against r²SCAN+rVV10": {"on_each_member's_sign": {"agree": 3, "disagree": 0}, "on_each_pair's_order": {"agree": 3, "disagree": 0}, "mean_difference": -0.0467, "mean_absolute_difference_as_percent_of_the_mean_size": 4.8, "mean_absolute_difference_in_changes_between_members_as_percent_of_their_mean_size": 13.5}, "CCSD(T) on a cluster against r²SCAN+rVV10": {"on_each_member's_sign": {"agree": 3, "disagree": 0}, "on_each_pair's_order": {"agree": 3, "disagree": 0}, "mean_difference": 0.247, "mean_absolute_difference_as_percent_of_the_mean_size": 25.2, "mean_absolute_difference_in_changes_between_members_as_percent_of_their_mean_size": 18.9}, "RPBE against r²SCAN+rVV10": {"on_each_member's_sign": {"agree": 3, "disagree": 0}, "on_each_pair's_order": {"agree": 3, "disagree": 0}, "mean_difference": 0.367, "mean_absolute_difference_as_percent_of_the_mean_size": 37.4, "mean_absolute_difference_in_changes_between_members_as_percent_of_their_mean_size": 2.7}, "ωB97M-V on a cluster against r²SCAN+rVV10": {"on_each_member's_sign": {"agree": 3, "disagree": 0}, "on_each_pair's_order": {"agree": 3, "disagree": 0}, "mean_difference": 0.123, "mean_absolute_difference_as_percent_of_the_mean_size": 12.6, "mean_absolute_difference_in_changes_between_members_as_percent_of_their_mean_size": 24.3}}}, {"quantity": "the adsorption energy, in eV", "methods_and_checks": ["Plane-wave PAW DFT on slabs in VASP 6.6.1, with no zero-point terms. A learned potential proposed the structures, r²SCAN+rVV10 converged them, and any other method is a single point on those. Where 17 saddles from the same search were set against experiments, mostly for small molecules on silicon and metals, r²SCAN+rVV10's energy from the gas was off by 0.38 eV on average (70% of their mean size), and too low in 16. Against seven measured activation energies of eliminations from silanes, halodisilanes and germanes in the gas, r²SCAN+rVV10 with zero-point terms was off by 0.18 eV on average (8%), and missed our mark on the changes between like reactions (0.28 eV off, or about 100% of their mean size). On those molecules ωB97M-V (7%) and CCSD(T) (5%) met our marks. The highest step of one atom's removal didn't predict the measured activation energies of eight whole etches of Si and SiO₂, and missed our mark. Three of those, all by halogens or their atoms, had a stage for which no path to a stable product was found, and the other five were off by 0.8 eV on average (about 80%). These checks, and any counts of repeated searches, are from calculations in our DFT code, another code. The quickest 26 of 28 steps that were searched afresh in both codes had the same sort of outcome, though in one a search found only a part of the path. Their r²SCAN+rVV10 barriers and other energies differed by a mean 0.018 eV (under 2%), and by at most 0.05 eV but for two reaction energies (0.13 and 0.28 eV), whose searches probably found different products. The other 2 weren't compared. RPBE has no dispersion term, so can put a state that dispersion binds, as it does a large adsorbed molecule, far too high. The methods' agreement is therefore also counted without it. A value “on a cluster” is a hybrid's on the slab, corrected to the named method on a cluster that is cut from it, and so isn't independent of that hybrid's."], "members": [{"member": "HCl", "note": "Its own record lists a doubt. Its layer is crowded, and the value includes that strain or its relief.", "r²SCAN+rVV10": -0.37, "CCSD(T) on a cluster": -0.36, "HSE06-D3(BJ)": -0.4, "rev-vdW-DF2": -0.37, "RPBE": -0.04, "ωB97M-V on a cluster": -0.37}, {"member": "HF", "note": "Its own record lists a doubt. Its layer is crowded, and the value includes that strain or its relief.", "r²SCAN+rVV10": -0.44, "CCSD(T) on a cluster": -0.37, "HSE06-D3(BJ)": -0.4, "rev-vdW-DF2": -0.41, "RPBE": -0.22, "ωB97M-V on a cluster": -0.39}, {"member": "H₂O", "note": "Its own record lists a doubt. Its layer is crowded, and the value includes that strain or its relief.", "r²SCAN+rVV10": -0.41, "CCSD(T) on a cluster": -0.38, "HSE06-D3(BJ)": -0.4, "rev-vdW-DF2": -0.4, "RPBE": -0.1, "ωB97M-V on a cluster": -0.39}], "agreement": {"margin": 0.03, "all methods but CCSD(T) on a cluster and RPBE and ωB97M-V on a cluster": {"on_each_member's_sign": {"agree": 3, "disagree": 0}, "on_each_pair's_order": {"agree": 0, "disagree": 0, "too_close_to_tell": 3}}, "all methods": {"on_each_member's_sign": {"agree": 3, "disagree": 0}, "on_each_pair's_order": {"agree": 0, "disagree": 0, "too_close_to_tell": 3}}, "HSE06-D3(BJ) against r²SCAN+rVV10": {"on_each_member's_sign": {"agree": 3, "disagree": 0}, "on_each_pair's_order": {"agree": 0, "disagree": 0, "too_close_to_tell": 3}, "mean_difference": 0.00667, "mean_absolute_difference_as_percent_of_the_mean_size": 6.6, "mean_absolute_difference_in_changes_between_members_as_percent_of_their_mean_size": 100.0}, "rev-vdW-DF2 against r²SCAN+rVV10": {"on_each_member's_sign": {"agree": 3, "disagree": 0}, "on_each_pair's_order": {"agree": 1, "disagree": 0, "too_close_to_tell": 2}, "mean_difference": 0.0133, "mean_absolute_difference_as_percent_of_the_mean_size": 3.3, "mean_absolute_difference_in_changes_between_members_as_percent_of_their_mean_size": 42.9}, "CCSD(T) on a cluster against r²SCAN+rVV10": {"on_each_member's_sign": {"agree": 3, "disagree": 0}, "on_each_pair's_order": {"agree": 0, "disagree": 0, "too_close_to_tell": 3}, "mean_difference": 0.0367, "mean_absolute_difference_as_percent_of_the_mean_size": 9.0, "mean_absolute_difference_in_changes_between_members_as_percent_of_their_mean_size": 85.7}, "RPBE against r²SCAN+rVV10": {"on_each_member's_sign": {"agree": 3, "disagree": 0}, "on_each_pair's_order": {"agree": 2, "disagree": 0, "too_close_to_tell": 1}, "mean_difference": 0.287, "mean_absolute_difference_as_percent_of_the_mean_size": 70.5, "mean_absolute_difference_in_changes_between_members_as_percent_of_their_mean_size": 157.1}, "ωB97M-V on a cluster against r²SCAN+rVV10": {"on_each_member's_sign": {"agree": 3, "disagree": 0}, "on_each_pair's_order": {"agree": 0, "disagree": 0, "too_close_to_tell": 3}, "mean_difference": 0.0233, "mean_absolute_difference_as_percent_of_the_mean_size": 5.7, "mean_absolute_difference_in_changes_between_members_as_percent_of_their_mean_size": 71.4}}}, {"quantity": "the reaction energy, in eV", "methods_and_checks": ["Plane-wave PAW DFT on slabs in VASP 6.6.1, with no zero-point terms. A learned potential proposed the structures, r²SCAN+rVV10 converged them, and any other method is a single point on those. Where 17 saddles from the same search were set against experiments, mostly for small molecules on silicon and metals, r²SCAN+rVV10's energy from the gas was off by 0.38 eV on average (70% of their mean size), and too low in 16. Against seven measured activation energies of eliminations from silanes, halodisilanes and germanes in the gas, r²SCAN+rVV10 with zero-point terms was off by 0.18 eV on average (8%), and missed our mark on the changes between like reactions (0.28 eV off, or about 100% of their mean size). On those molecules ωB97M-V (7%) and CCSD(T) (5%) met our marks. The highest step of one atom's removal didn't predict the measured activation energies of eight whole etches of Si and SiO₂, and missed our mark. Three of those, all by halogens or their atoms, had a stage for which no path to a stable product was found, and the other five were off by 0.8 eV on average (about 80%). These checks, and any counts of repeated searches, are from calculations in our DFT code, another code. The quickest 26 of 28 steps that were searched afresh in both codes had the same sort of outcome, though in one a search found only a part of the path. Their r²SCAN+rVV10 barriers and other energies differed by a mean 0.018 eV (under 2%), and by at most 0.05 eV but for two reaction energies (0.13 and 0.28 eV), whose searches probably found different products. The other 2 weren't compared. RPBE has no dispersion term, so can put a state that dispersion binds, as it does a large adsorbed molecule, far too high. The methods' agreement is therefore also counted without it. A value “on a cluster” is a hybrid's on the slab, corrected to the named method on a cluster that is cut from it, and so isn't independent of that hybrid's."], "members": [{"member": "HCl", "note": "Its own record lists a doubt. Its layer is crowded, and the value includes that strain or its relief. It's to the lowest product found, which is at another bond or site than the path. The path's own is -1.03 eV in r²SCAN+rVV10. r²SCAN+rVV10 chose that product, and in RPBE the record's other one is lower.", "r²SCAN+rVV10": -1.16, "HSE06-D3(BJ)": -1.23, "rev-vdW-DF2": -1.18}, {"member": "HF", "note": "Its own record lists a doubt. Its layer is crowded, and the value includes that strain or its relief. It's to the lowest product found, which is at another bond or site than the path. The path's own is -1.68 eV in r²SCAN+rVV10.", "r²SCAN+rVV10": -1.86, "HSE06-D3(BJ)": -1.81, "rev-vdW-DF2": -1.82, "RPBE": -1.69}, {"member": "H₂O", "note": "Its own record lists a doubt. Its layer is crowded, and the value includes that strain or its relief. It's to the lowest product found, which is at another bond or site than the path. The path's own is -1.11 eV in r²SCAN+rVV10.", "r²SCAN+rVV10": -1.39, "HSE06-D3(BJ)": -1.37, "rev-vdW-DF2": -1.36, "RPBE": -1.13}]}]}